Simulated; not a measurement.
{"formula": "Rb3TlF6", "space_group": "I4/mmm", "property": "surface energy and band edges", "of": {"face": "(1 0 1)", "termination": "half a plane of Rb, with F at 1.05 Å beneath it as cut"}, "method": {"name": "r²SCAN on a slab", "program": "dft"}, "notes": ["The cut leaves half of one plane on each side, and a face that ends in a whole plane can have very different values.", "The cut breaks 22.2 Rb–F (2.62 to 3.64 Å) bonds per nm², for the two new faces together.", "The slab is bare and stoichiometric. A learned potential (PET-OMat) chose its cut and starting positions, from which r²SCAN relaxed it, with its middle held.", "The values leave out spin–orbit coupling.", "The remaining notes are on the crystal's structure and ground state.", "A real form can lie above another if it is made at high pressure or temperature. DFT can also misrank two forms, as r²SCAN puts rutile above anatase, and hcp Co above bcc.", "The gap of a halide in r²SCAN is typically 25 to 35% too narrow, by our tests."], "caution": "Some of these results are doubtful; see the notes after them.", "values": {"surface_energy_J_per_m2": null, "ionisation_energy_eV": null, "electron_affinity_eV": null}, "structure": {"cell": {"a": 6.819, "c": 9.742}, "sites": [["Rb", "2a", 0, 0, 0], ["Rb", "4d", 0, 0.5, 0.25], ["Tl", "2b", 0, 0, 0.5], ["F", "4e", 0, 0, 0.269], ["F", "8j", 0.1876, 0.5, 0]], "relaxed_in": "r²SCAN", "starting_structure": "a calculated one from the Materials Project", "slab": {"atoms": 60, "thickness_A": 16.8, "surface_cell": {"a": 6.85, "b": 11.83, "gamma": 90.3}}}, "ground_state": {"method": "r²SCAN", "program": "dft", "energy_above_hull_meV_per_atom": 103, "magnetic_order": "none"}, "notes_on_the_results": {"notes": ["More than 3.5 Å below the face, neighbouring atoms move 0.6 Å against each other as the slab relaxes, so it may no longer be a piece of this crystal. So its figures are unreliable, and none is given as a value.", "The remaining notes are on the crystal's structure and ground state.", "The crystal lies 103 meV per atom above another structure of this formula, one built by analogy with a form of Rb₃TlCl₆, in space group P2_1/c."], "on_the_method": {"known_error": "None applies, since it gives no value."}}, "run_times": {"this_property": ["The learned potential PET-OMat, first guess at the structure, which DFT may not use (10 atoms): 8 s on 4 vCPUs (Intel Xeon).", "The learned potential PET-OMat, screening and relaxations of candidate slabs, 4 runs (at most 128 atoms): from 1.9 min (1 face) to 10 min (12 faces) on 16 vCPUs, summing to 18 min.", "r²SCAN relaxation in a fixed cell, 7 runs (cell with vacuum): from 11 s (30 atoms, 9 k-points, 7 steps) to 2.0 min (80 atoms, 4 k-points, 16 steps) on 16 vCPUs, summing to 7.2 min.", "r²SCAN single point, 9 runs: from 34 s (50 atoms, 9 k-points, cell with vacuum) to 3.2 min (80 atoms, 32 k-points, cell with vacuum) on 16 vCPUs, summing to 11 min.", "r²SCAN single point, 6 runs: from 10 s (10 atoms, 45 k-points) to 65 s (30 atoms, 9 k-points, cell with vacuum) on 4 vCPUs (Intel Xeon), summing to 2.8 min.", "r²SCAN single point with band energies, 3 runs (cell with vacuum): from 43 s (50 atoms, 9 k-points, bands at 13 k-points) to 2.0 min (80 atoms, 6 k-points, bands at 14 k-points) on 16 vCPUs (Intel Xeon), summing to 3.7 min.", "r²SCAN single point with band energies (10 atoms, 3×3×3 k-mesh, bands at 1 k-point): 6 s on 4 vCPUs (Intel Xeon).", "HSE06 single point with band energies (10 atoms, 3×3×3 k-mesh, bands at 2 k-points): 10 s on 16 vCPUs (Intel Xeon).", "Together these used 11 vCPU-hours.", "These runs were for 5 cuts of its faces together."]}}